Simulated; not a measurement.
{"formula": "La3Ni2O7", "space_group": "Cmcm", "property": "phonon spectrum", "method": {"name": "harmonic phonons by finite displacements in r²SCAN+U", "program": "Our DFT code for the forces and phonopy 4.13 for the interpolation, with our own scripts for the force constants and sums", "known_error": "In our tests of r²SCAN, 11 of 136 crystals with a measured structure had an imaginary mode, and in 7 crystals whose lowest mode was at 20i to 73i cm⁻¹, VASP's lay within 9 cm⁻¹ of it."}, "notes": ["The force constants are from frozen waves at 6 distinct wavevectors, on a superlattice that is at least 10 Å across. The softest waves were calculated again with more k-points.", "The electrons are smeared by 0.15 eV, which weakens any anomaly that comes from the Fermi surface.", "The zone's boundary is listed only where a wave doubles the cell.", "r²SCAN can invent an imaginary mode in a magnetic metal: in our test it gave a stable ferromagnet (hcp Co) a large one, in two programs.", "The k-points can move a metal's low modes far: in our tests a denser mesh raised one by half in one metal, and made a large imaginary one real in another.", "The spectrum is that of this magnetic state, and weak moments that the real metal lacks could hide an instability.", "The dispersion's lines are in the reciprocal axes of the conventional cell, and run from Γ up to the wave that doubles the primitive cell. A point with * is interpolated, which is least sure for the lowest branches, and can make a real mode imaginary.", "A negative frequency is an imaginary one.", "Wavevectors q are in the reciprocal axes of the conventional cell.", "The remaining notes are on the crystal's structure and ground state.", "r²SCAN+U can choose the wrong magnetic order, or give one to a crystal that really has none."], "caution": "Some of these results are doubtful; see the notes after them.", "structure": {"cell": {"a": 20.244, "b": 5.532, "c": 5.431}, "sites": [["La", "4c", 0, 0.2513, 0.25], ["La", "8g", 0.1796, 0.239, 0.25], ["Ni", "8g", 0.0973, 0.748, 0.25], ["O", "4c", 0, 0.6855, 0.25], ["O", "8e", 0.0871, 0, 0], ["O", "8e", 0.3915, 0, 0], ["O", "8g", 0.2038, 0.7969, 0.25]], "relaxed_in": "r²SCAN+U (U = 2.4 eV on Ni)", "starting_structure": "a measured one from the Crystallography Open Database"}, "values": {"has_imaginary_modes": null, "highest_frequency_cm-1": 617, "optical_frequencies_at_gamma_cm-1": [39, 57, 64, 80, 82, 100, 100, 109, 115, 121, 126, 135, 137, 146, 147, 150, 152, 156, 162, 165, 168, 169, 172, 173, 181, 194, 197, 229, 235, 242, 245, 250, 253, 254, 265, 272, 274, 294, 296, 307, 316, 322, 324, 332, 335, 338, 342, 343, 351, 353, 364, 366, 370, 390, 405, 409, 429, 442, 462, 465, 470, 476, 496, 510, 552, 602, 603, 612, 614], "frequencies_at_zone_boundary_cm-1": {"q = (1, 0, 0)": [-4, 34, 43, 43, 50, 59, 80, 90, 94, 96, 106, 106, 111, 124, 132, 137, 140, 142, 145, 148, 150, 156, 163, 166, 168, 187, 194, 200, 207, 210, 212, 216, 219, 235, 242, 252, 254, 275, 277, 284, 287, 293, 308, 315, 318, 330, 336, 336, 342, 344, 348, 350, 359, 361, 362, 371, 379, 396, 418, 429, 440, 457, 461, 465, 476, 505, 508, 551, 602, 603, 612, 614], "q = (1/2, 1/2, 1/2)": [56, 56, 82, 82, 84, 84, 91, 91, 103, 103, 114, 114, 121, 121, 137, 137, 144, 144, 164, 164, 177, 177, 186, 186, 199, 199, 224, 224, 230, 230, 252, 252, 259, 259, 277, 277, 282, 282, 288, 288, 292, 292, 299, 299, 314, 314, 316, 316, 331, 331, 337, 337, 357, 357, 365, 365, 425, 425, 446, 446, 458, 458, 474, 474, 479, 479, 519, 519, 603, 603, 605, 605], "q = (1/2, 1/2, 0)": [61, 67, 69, 73, 73, 80, 85, 91, 93, 94, 98, 102, 116, 121, 129, 131, 133, 137, 152, 158, 160, 168, 178, 181, 183, 185, 191, 195, 204, 217, 241, 242, 246, 248, 256, 260, 268, 270, 284, 287, 293, 295, 305, 306, 311, 312, 316, 317, 326, 333, 334, 340, 352, 360, 362, 366, 435, 442, 457, 462, 477, 479, 497, 505, 543, 546, 556, 557, 568, 569, 578, 581], "q = (0, 0, 1/2)": [79, 79, 81, 81, 92, 92, 104, 104, 105, 105, 117, 117, 126, 126, 134, 134, 147, 147, 158, 158, 166, 166, 194, 194, 204, 204, 205, 205, 221, 221, 238, 238, 256, 256, 256, 256, 268, 268, 283, 283, 299, 299, 301, 301, 309, 309, 314, 314, 338, 338, 342, 342, 359, 359, 378, 378, 417, 417, 456, 456, 463, 463, 502, 502, 552, 552, 554, 554, 564, 564, 568, 568], "q = (1, 0, 1/2)": [82, 82, 87, 87, 90, 90, 99, 99, 104, 104, 110, 110, 116, 116, 137, 137, 147, 147, 157, 157, 181, 181, 200, 200, 204, 204, 207, 207, 220, 220, 224, 224, 247, 247, 257, 257, 272, 272, 285, 285, 297, 297, 298, 298, 314, 314, 318, 318, 339, 339, 340, 340, 362, 362, 365, 365, 425, 425, 458, 458, 462, 462, 499, 499, 552, 552, 554, 554, 564, 564, 568, 568]}, "dispersion_cm-1": {"(ζ, 0, 0)": {"ζ = 0": [0, 0, 0, 39, 57, 64, 80, 82, 100, 100, 109, 115, 121, 126, 135, 137, 146, 147, 150, 152, 156, 162, 165, 168, 169, 172, 173, 181, 194, 197, 229, 235, 242, 245, 250, 253, 254, 265, 272, 274, 294, 296, 307, 316, 322, 324, 332, 335, 338, 342, 343, 351, 353, 364, 366, 370, 390, 405, 409, 429, 442, 462, 465, 470, 476, 496, 510, 552, 602, 603, 612, 614], "ζ = 1/2*": [24, 24, 38, 39, 45, 63, 67, 88, 99, 104, 109, 110, 121, 123, 135, 137, 137, 146, 147, 148, 152, 160, 161, 163, 172, 179, 185, 195, 196, 201, 218, 228, 242, 243, 246, 252, 252, 268, 270, 275, 293, 299, 307, 311, 320, 331, 335, 339, 341, 341, 344, 350, 356, 357, 363, 370, 392, 396, 419, 429, 439, 455, 461, 472, 476, 502, 507, 552, 602, 603, 612, 614], "ζ = 1": [-4, 34, 43, 43, 50, 59, 80, 90, 94, 96, 106, 106, 111, 124, 132, 137, 140, 142, 145, 148, 150, 156, 163, 166, 168, 187, 194, 200, 207, 210, 212, 216, 219, 235, 242, 252, 254, 275, 277, 284, 287, 293, 308, 315, 318, 330, 336, 336, 342, 344, 348, 350, 359, 361, 362, 371, 379, 396, 418, 429, 440, 457, 461, 465, 476, 505, 508, 551, 602, 603, 612, 614]}, "(0, ζ, 0)": {"ζ = 0": [0, 0, 0, 39, 57, 64, 80, 82, 100, 100, 109, 115, 121, 126, 135, 137, 146, 147, 150, 152, 156, 162, 165, 168, 169, 172, 173, 181, 194, 197, 229, 235, 242, 245, 250, 253, 254, 265, 272, 274, 294, 296, 307, 316, 322, 324, 332, 335, 338, 342, 343, 351, 353, 364, 366, 370, 390, 405, 409, 429, 442, 462, 465, 470, 476, 496, 510, 552, 602, 603, 612, 614], "ζ = 1/2*": [61, 66, 67, 73, 75, 81, 86, 90, 92, 97, 98, 101, 111, 122, 128, 132, 134, 138, 153, 156, 161, 166, 178, 180, 183, 188, 189, 196, 205, 216, 237, 246, 246, 247, 254, 258, 268, 272, 284, 289, 290, 299, 303, 305, 311, 312, 317, 317, 325, 333, 333, 341, 351, 359, 364, 366, 434, 445, 454, 464, 477, 479, 496, 506, 543, 546, 556, 557, 568, 569, 578, 581], "ζ = 1": [-4, 34, 43, 43, 50, 59, 80, 90, 94, 96, 106, 106, 111, 124, 132, 137, 140, 142, 145, 148, 150, 156, 163, 166, 168, 187, 194, 200, 207, 210, 212, 216, 219, 235, 242, 252, 254, 275, 277, 284, 287, 293, 308, 315, 318, 330, 336, 336, 342, 344, 348, 350, 359, 361, 362, 371, 379, 396, 418, 429, 440, 457, 461, 465, 476, 505, 508, 551, 602, 603, 612, 614]}, "(0, 0, ζ)": {"ζ = 0": [0, 0, 0, 39, 57, 64, 80, 82, 100, 100, 109, 115, 121, 126, 135, 137, 146, 147, 150, 152, 156, 162, 165, 168, 169, 172, 173, 181, 194, 197, 229, 235, 242, 245, 250, 253, 254, 265, 272, 274, 294, 296, 307, 316, 322, 324, 332, 335, 338, 342, 343, 351, 353, 364, 366, 370, 390, 405, 409, 429, 442, 462, 465, 470, 476, 496, 510, 552, 602, 603, 612, 614], "ζ = 1/4*": [46, 50, 68, 74, 81, 85, 89, 89, 102, 112, 112, 119, 125, 133, 134, 140, 143, 145, 153, 159, 160, 161, 172, 175, 184, 186, 192, 203, 212, 214, 229, 239, 243, 253, 256, 259, 263, 265, 268, 274, 293, 297, 306, 313, 313, 325, 325, 336, 336, 344, 345, 347, 355, 359, 367, 385, 388, 416, 429, 446, 448, 475, 480, 480, 498, 508, 518, 549, 593, 597, 599, 600], "ζ = 1/2": [79, 79, 81, 81, 92, 92, 104, 104, 105, 105, 117, 117, 126, 126, 134, 134, 147, 147, 158, 158, 166, 166, 194, 194, 204, 204, 205, 205, 221, 221, 238, 238, 256, 256, 256, 256, 268, 268, 283, 283, 299, 299, 301, 301, 309, 309, 314, 314, 338, 338, 342, 342, 359, 359, 378, 378, 417, 417, 456, 456, 463, 463, 502, 502, 552, 552, 554, 554, 564, 564, 568, 568]}}, "density_of_states": {"bin_width_cm-1": 40, "percent_of_modes": [0, 6, 11, 10, 9, 8, 9, 10, 11, 3, 3, 7, 4, 3, 3, 2], "percent_imaginary": "<0.1"}, "mean_frequency_cm-1": null, "zero_point_energy_meV_per_atom": null, "vibrational_entropy_J_per_K_mol_atoms": null, "isochoric_heat_capacity_J_per_K_mol_atoms": null}, "ground_state": {"method": "r²SCAN+U", "program": "our DFT code", "energy_above_hull_meV_per_atom": 5, "magnetic_order": "ferromagnetic", "kind_of_order_is_decided_in_this_method": false}, "notes_on_the_results": {"notes": ["It isn't settled whether any mode is imaginary. The lowest calculated mode is 4i cm⁻¹ at the zone-boundary point q = (1, 0, 0). That mode's stiffness is within the calculation's noise of zero. It has 75% of its kinetic energy on O and 25% on La. O moves furthest.", "The sums over the modes don't count as values, since they need every mode to be real, which is in doubt. With every imaginary mode taken as a real one of the same size, the sums over the zone give a mean frequency of 278 cm⁻¹, a zero-point energy of 51.7 meV per atom, and at 298 K an entropy of 24.1 and a heat capacity of 21.0 J/(K·mol of atoms).", "It's calculated as a metal, without LO–TO splitting, so if the real crystal has a gap, the top of each band of modes may be too low.", "The forces are those of its calculated ferromagnetic order at 0 K.", "The remaining notes are on the crystal's structure and ground state.", "The magnetic order is undecided, since the lowest states are too close to rank with confidence.", "The ground state's Fermi level lies about 1.4 eV below a gap of about 0.6 eV, with 2 holes between them for every 24 atoms.", "The crystal comes out as a metal with its U, which suits insulators: a U favours moments, and an order of charges or orbitals that would open a gap can be missed."]}, "run_times": {"this_property": ["Our DFT code, r²SCAN+U single point, 99 runs (spin-polarised): from 35 s (24 atoms, 160 k-points) to 11 min (48 atoms, 256 k-points) on 16 vCPUs (AMD EPYC), summing to 6.0 h.", "Our DFT code, r²SCAN+U single point, 11 runs (48 atoms, 256 k-points, spin-polarised): 6.4 to 10 min each on 32 vCPUs (AMD EPYC), summing to 84 min.", "phonopy, phonon spectrum and thermal properties from given force constants (24 atoms): 4 s on 4 vCPUs (AMD EPYC).", "phonopy, phonon density of states from given force constants (24 atoms): 2 s on 4 vCPUs (AMD EPYC).", "phonopy, phonon dispersion from given force constants (24 atoms): 2 s on 4 vCPUs (AMD EPYC).", "Together these used 140 vCPU-hours."]}}